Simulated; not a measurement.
{"formula": "MnTaTe4", "space_group": "C2/m", "property": "relaxed structure and formation energy", "method": {"name": "r²SCAN+rVV10", "program": "dft", "known_error": "On layered crystals in our tests, it missed measured formation enthalpies by 0.08 eV per atom and volumes by 1.9% on average. Its competing phases and elements may have used any of our builds. Put on one zero, their energies agreed within 0.13 meV per atom in nine of ten, but about one magnetic run in fifty ended in another state."}, "notes": ["A learned potential took the relaxation's first steps, and DFT finished it. No distortion of lower symmetry was looked for, except any that an order of spins or orbitals brings, so the crystal may be unstable against one.", "The values with spin–orbit coupling rest on a further run, with no atom moved and the spins started along c. All the others leave it out.", "The hull is built from a list of measured and predicted phases of these elements, in the same method. Most of those were relaxed by a learned potential and then loosely by DFT, which in a few left the potential's cell as it was.", "In our tests the cohesive energies of 22 transition metals missed by 0.4 eV per atom on average, and a compound carries its elements' errors in proportion.", "The states at the Fermi level are averaged over about 0.1 eV.", "A label such as Te1 counts that element's sites, in the structure's order.", "The formation energy is relative to antiferromagnetic δ-Mn (lower in r²SCAN+rVV10 than its usual form), bcc Ta and trigonal Te.", "Our list of phases has no other structure of this formula, so none was compared.", "r²SCAN+rVV10 can give a metal moments that are too large, or that the real one lacks, and can choose the wrong order."], "values": {"formation_energy_eV_per_atom": -0.381, "energy_above_hull_meV_per_atom": 40, "cohesive_energy_eV_per_atom": 4.02, "band_gap_eV": 0.0, "states_at_fermi_level_per_eV_per_atom": 0.37, "unenhanced_sommerfeld_coefficient_mJ_per_K2_per_mol_of_atoms": 0.88, "density_g_per_cm3": 7.43, "volume_Å3_per_atom": 27.81, "magnetic_order": "ferromagnetic", "kind_of_order_is_decided_in_this_method": true, "net_moment_μB_per_formula_unit": 4.04, "formation_energy_with_spin_orbit_eV_per_atom": -0.382, "band_gap_with_spin_orbit_eV": 0.0, "states_at_fermi_level_with_spin_orbit_per_eV_per_atom": 0.37, "dimensions_of_bonding": 2, "is_polar": false, "nearest_neighbours_Å": {"Mn–Te": 2.76, "Ta–Te": 2.78}, "neighbours": {"Mn": "6 Te (4 at 2.76 and 2 at 2.79 Å) [MnTe₆ octahedron]", "Ta": "6 Te at 2.78 Å [TaTe₆ octahedron, angles 86 to 94°]", "Te1": "2 Ta at 2.78 Å and 1 Mn at 2.79 Å", "Te2": "2 Mn at 2.76 Å and 1 Ta at 2.78 Å"}, "shortest_distances_of_other_pairs_Å": {"Mn–Mn": 3.8, "Ta–Ta": 3.8, "Mn–Ta": 3.88}, "lowest_mixture_of_other_formulas": [{"formula": "TaTe4", "space_group": "P4/ncc", "share_of_atoms": 0.417, "formation_energy_eV_per_atom": -0.297, "structure_is_from": "the Materials Project"}, {"formula": "MnTe", "space_group": "P4/nmm", "share_of_atoms": 0.333, "formation_energy_eV_per_atom": -0.568, "structure_is_from": "our own calculations"}, {"formula": "TaTe2", "space_group": "C2/m", "share_of_atoms": 0.25, "formation_energy_eV_per_atom": -0.428, "structure_is_from": "the Materials Project"}], "energy_above_that_mixture_meV_per_atom": 40}, "structure": {"cell": {"a": 14.588, "b": 3.801, "c": 6.765, "beta": 117.16}, "sites": [["Mn", "2a", 0, 0, 0], ["Ta", "2d", 0, 0.5, 0.5], ["Te", "4i", 0.1292, 0, 0.7969], ["Te", "4i", 0.3735, 0, 0.7071]], "relaxed_in": "r²SCAN+rVV10", "before_relaxation": {"source": "a calculated one from the Alexandria database", "space_group": "C2/m", "cell": {"a": 15.436, "b": 3.766, "c": 6.557, "beta": 114.55}, "sites": [["Mn", "2a", 0, 0, 0], ["Ta", "2d", 0, 0.5, 0.5], ["Te", "4i", 0.1229, 0, 0.7978], ["Te", "4i", 0.38, 0, 0.72]]}}, "notes_on_the_results": {"notes": ["Through its 6 Te, Mn shares edges with 2 Mn and 4 Ta. Through its 6 Te, Ta shares edges with 4 Mn and 2 Ta.", "The strongest bonds, judged by their lengths, form layers, and the shortest contact between those is Te–Te at 3.84 Å.", "The MnTe in the mixture lies 12 meV per atom below its usual form, which is in space group P6_3/mmc (COD 1537607)."]}, "run_times": {"relaxation_and_ground_state": ["The learned potential PET-OMat, first guess at the structure, which DFT may not use (6 atoms): 14 s on 4 vCPUs (AMD EPYC).", "r²SCAN+rVV10 single point (6 atoms, 60 k-points, spin-polarised): 11 s on 4 vCPUs (Intel Xeon).", "r²SCAN+rVV10 single point, 15 runs (spin-polarised, light settings): from 7 s (6 atoms, 288 k-points) to 21 s (12 atoms, 144 k-points) on 16 vCPUs, summing to 3.0 min.", "r²SCAN+rVV10 relaxation, 7 runs (spin-polarised): from 16 s (6 atoms, 240 k-points, 9 steps) to 86 s (24 atoms, 128 k-points, 6 steps) on 16 vCPUs, summing to 5.5 min.", "r²SCAN+rVV10 single point with band energies (6 atoms, 512 k-points, bands at 372 k-points, spin-polarised): 18 s on 16 vCPUs (AMD EPYC).", "r²SCAN+rVV10 single point with density of states (6 atoms, 135 k-points, 1,080-point k-mesh for the density of states, spin-polarised): 12 s on 16 vCPUs (AMD EPYC).", "r²SCAN+rVV10+SOC single point with density of states (6 atoms, 135 k-points, 1,080-point k-mesh for the density of states): 35 s on 16 vCPUs (AMD EPYC).", "Together these used 2.6 vCPU-hours."]}}